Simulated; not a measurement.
{"material": "amorphous SiO₂/largely crystalline HfO₂ with an oxide layer of 75% Ce and 25% Lu", "family": "dipole layers between amorphous silica and largely crystalline hafnia", "design": {"dopant": "Lu", "codopant": "Ce", "share": 75}, "added_cations_1e14_per_cm2": {"Ce": 5.44, "Lu": 1.81}, "method": "Learned potentials made this structure. NEP89 quenched the two films, and PET-MAD relaxed them, and then, with every mass set to 25 u, melted the middle of the stack at 5000 K, held it at 3200 K for 4.5 ps, cooled it to 1400 K in 9 ps and then to 100 K, and relaxed it. r²SCAN at 500 eV (PAW, Γ point, dipole correction) then relaxed it for up to 12 steps, towards 0.12 eV/Å. Atoms tagged 0 stayed where the potentials put them, and those tagged 2 moved as one body. The undoped stacks' and crystalline oxides' values were calculated beforehand in the DFT code, with the same PAW files. A threshold shift is the vacuum step of a blank, which is the same stack with a layer of HfO₂, less this stack's.", "check_against_measurements": "This method missed its check: for six elements, differences between mean shifts were 0.32 V off, where 0.25 was allowed and predicting no change gives 0.44. That supports a large change's direction, and not its size. The other quantities are unchecked. No measured shift was compared for Ce. No measured shift was compared for Lu.", "limits": "There is no silicon channel, gate metal or fixed charge, and the layer was put at the interface by hand. The potentials have no explicit long-range electrostatics. PET-MAD's energies favour large dipoles more than r²SCAN's do, so it probably exaggerates differences between layers. The slab's free faces can set its gap. The melt's height is fixed by an assumed volume for each oxide, which the added thickness mostly repeats.", "note": "This is one small glass. Its step scatters from glass to glass by 0.6 to 1.2 V, depending on the layer, so only the mean of many is a prediction. A state's shares are as the DFT code divides it among the atoms, and another division would give other shares.", "zero_of_the_shifts": "The blank only adds HfO₂ to HfO₂, which should shift nothing, yet its vacuum step lies 0.26 ± 0.05 V from that of the stack with no layer, for an unknown cause. So the zero of these shifts is unsure by about that much, and those from the blank were mostly more negative than the measured ones.", "threshold_shift_of_all_cells_V": {"mean": -0.427, "standard_error": 0.062, "cells": 127, "mean_from_the_stack_with_no_layer": -0.159}, "r2SCAN": {"vacuum_step_hafnia_less_silica_eV": -0.2, "slab_gap_eV": 1.077, "highest_filled_state_shares": {"O": 0.95, "Si": 0.0, "Hf": 0.05, "Ce": 0.0, "Lu": 0.0}, "lowest_empty_state_shares": {"O": 0.03, "Si": 0.0, "Hf": 0.0, "Ce": 0.97, "Lu": 0.0}, "threshold_shift_V": -1.46, "largest_force_left_eV_per_angstrom": 0.115, "dopants": {"Ce": {"effective_coordination_number": 4.37, "oxygen_bond_angstrom": 2.139, "share_of_its_oxygens_on_Si": 0.2, "share_of_its_oxygens_on_Hf": 0.7}, "Lu": {"effective_coordination_number": 4.62, "oxygen_bond_angstrom": 2.162, "share_of_its_oxygens_on_Si": 0.8, "share_of_its_oxygens_on_Hf": 0.2}}, "Si_O_Si_bridges": 41, "oxygens_on_one_Si": 14, "O_O_bonds": 0}, "structure_from_the_learned_potentials": {"cell_angstrom": [10.5, 10.5, 29.0], "elements": "O O O O O O Si O O O O Si O Si O O O O O O Si Si O O O Si O O Si Si O O Si O O O Si Si O O O Si O Si O Si O O O O O Si Si Si O O Si Si O Si O Si O Si O O O Si O O O Si O Hf Hf O O Hf O Hf Hf O O Hf O O Hf O O O O O Hf Hf Hf O O O O O O Hf O Hf O O O Hf O Hf O Hf Hf Hf O O Hf O O O O O O Hf O O O O O O O O Hf O O O Hf Hf O O Hf Hf O O Ce O O O Lu O O O Ce O O Ce Ce O Lu O Ce O O O O Ce O", "tags": "01110010100100101010101110010100001011001011010001100111001001001101110112221122112222222111111122212222122211122111112121111222112112212122211111111111111111111111111", "positions_angstrom": [[5.513, 0.102, 5.379], [9.65, 0.706, 9.653], [7.433, 8.6, 14.913], [6.49, 7.03, 10.001], [1.048, 9.253, 6.142], [4.401, 6.578, 8.267], [4.31, 3.754, 9.493], [0.268, 1.223, 5.338], [1.824, 0.686, 13.0], [9.171, 1.807, 7.324], [7.974, 6.078, 5.21], [7.587, 1.933, 13.414], [6.774, 4.021, 6.188], [9.333, 6.546, 7.951], [8.52, 8.725, 10.578], [2.059, 8.61, 8.456], [4.016, 5.053, 10.476], [5.366, 3.629, 8.27], [9.167, 6.412, 9.566], [2.837, 3.448, 8.829], [5.236, 7.614, 9.19], [8.251, 4.642, 5.988], [7.77, 3.595, 13.574], [1.148, 5.562, 15.18], [9.16, 5.989, 18.612], [6.03, 10.327, 8.393], [4.247, 4.987, 6.225], [6.276, 0.397, 9.929], [10.263, 1.562, 8.476], [2.513, 8.349, 9.991], [8.074, 7.434, 7.397], [4.642, 2.486, 5.97], [9.298, 1.867, 5.704], [9.106, 3.44, 5.266], [1.982, 6.878, 10.427], [2.879, 0.58, 5.878], [5.375, 1.254, 11.102], [7.842, 7.333, 15.869], [4.71, 0.629, 7.852], [7.489, 8.835, 5.283], [7.107, 1.294, 14.792], [4.408, 0.924, 6.262], [2.826, 6.027, 12.75], [2.457, 0.48, 11.578], [7.22, 0.104, 7.339], [7.778, 4.437, 15.027], [5.75, 8.758, 8.156], [9.016, 5.047, 7.377], [2.831, 7.26, 6.322], [4.108, 0.433, 11.621], [2.003, 9.564, 10.902], [1.318, 0.357, 6.258], [1.547, 7.996, 7.049], [1.661, 3.098, 9.886], [9.258, 4.145, 15.734], [1.528, 4.366, 10.953], [7.268, 7.373, 5.963], [4.265, 6.544, 6.645], [6.542, 1.545, 12.186], [5.257, 3.793, 6.657], [1.049, 0.831, 7.795], [8.058, 7.222, 10.536], [5.643, 7.14, 6.003], [7.098, 10.354, 5.727], [8.373, 3.145, 10.828], [4.15, 8.273, 10.202], [0.276, 7.023, 7.331], [0.329, 4.202, 15.038], [2.294, 6.229, 18.84], [0.263, 3.012, 9.107], [8.124, 0.929, 5.066], [2.636, 5.604, 11.221], [2.122, 4.252, 20.322], [0.413, 1.528, 23.504], [0.414, 6.783, 23.502], [5.666, 2.681, 23.925], [9.2, 9.524, 20.272], [2.307, 7.073, 14.503], [9.167, 7.932, 23.926], [9.164, 9.368, 22.398], [0.343, 0.374, 19.735], [9.066, 1.552, 19.904], [2.158, 7.93, 23.928], [7.413, 6.784, 23.507], [7.413, 0.278, 21.917], [3.913, 0.278, 21.915], [2.164, 4.117, 22.405], [5.664, 7.932, 23.934], [9.164, 5.49, 23.875], [5.691, 4.449, 20.347], [0.225, 1.535, 18.026], [2.135, 9.489, 20.231], [7.618, 10.423, 16.145], [9.142, 8.015, 18.747], [7.392, 0.436, 19.719], [7.584, 1.466, 17.532], [7.417, 3.005, 22.11], [3.914, 5.53, 21.92], [0.417, 5.521, 21.922], [6.481, 3.986, 15.793], [0.415, 2.995, 22.113], [3.913, 6.781, 23.506], [5.661, 0.24, 23.872], [2.162, 9.366, 22.397], [0.391, 9.382, 18.089], [0.414, 8.245, 22.104], [2.166, 5.488, 23.876], [5.665, 4.121, 22.401], [7.369, 7.438, 19.615], [3.908, 0.332, 19.693], [5.736, 9.732, 16.677], [5.663, 9.369, 22.403], [9.167, 4.119, 22.404], [7.437, 5.437, 19.782], [8.984, 1.251, 12.918], [9.161, 4.326, 20.331], [5.839, 8.321, 18.415], [5.715, 9.559, 20.183], [2.162, 2.677, 23.933], [4.861, 6.77, 19.084], [3.914, 3.004, 22.116], [1.097, 2.932, 15.687], [0.369, 7.466, 19.672], [3.899, 5.18, 19.701], [3.958, 3.931, 18.077], [9.162, 0.238, 23.87], [3.914, 8.252, 22.117], [0.413, 0.271, 21.919], [1.668, 0.2, 15.723], [4.125, 8.098, 14.348], [7.412, 5.531, 21.922], [2.125, 1.462, 19.808], [0.413, 9.138, 15.952], [9.164, 2.68, 23.93], [5.662, 5.49, 23.875], [0.501, 4.172, 18.156], [7.414, 1.534, 23.5], [2.076, 8.158, 18.606], [7.413, 8.252, 22.116], [2.162, 0.236, 23.869], [3.913, 1.53, 23.501], [0.465, 5.471, 19.74], [4.534, 1.597, 15.529], [3.849, 9.206, 18.34], [6.018, 7.771, 13.229], [0.88, 8.294, 14.178], [8.048, 6.37, 11.91], [2.019, 1.726, 10.621], [8.322, 0.196, 11.077], [6.494, 9.303, 12.316], [7.215, 4.007, 18.334], [5.667, 1.482, 19.46], [5.576, 2.627, 17.266], [3.684, 1.192, 17.818], [6.765, 7.108, 17.016], [2.059, 2.696, 17.892], [3.796, 10.256, 15.901], [7.743, 9.55, 18.164], [0.389, 1.404, 14.283], [7.806, 6.071, 14.791], [9.361, 4.442, 11.642], [0.05, 3.679, 13.513], [2.143, 8.02, 16.487], [9.54, 0.05, 15.487], [4.845, 2.642, 10.523], [9.105, 3.08, 18.2], [9.275, 7.819, 16.535]]}, "structure_after_r2SCAN": {"cell_angstrom": [10.5, 10.5, 29.0], "elements": "O O O O O O Si O O O O Si O Si O O O O O O Si Si O O O Si O O Si Si O O Si O O O Si Si O O O Si O Si O Si O O O O O Si Si Si O O Si Si O Si O Si O Si O O O Si O O O Si O Hf Hf O O Hf O Hf Hf O O Hf O O Hf O O O O O Hf Hf Hf O O O O O O Hf O Hf O O O Hf O Hf O Hf Hf Hf O O Hf O O O O O O Hf O O O O O O O O Hf O O O Hf Hf O O Hf Hf O O Ce O O O Lu O O O Ce O O Ce Ce O Lu O Ce O O O O Ce O", "tags": "01110010100100101010101110010100001011001011010001100111001001001101110112221122112222222111111122212222122211122111112121111222112112212122211111111111111111111111111", "positions_angstrom": [[5.513, 0.102, 5.379], [9.66, 0.671, 9.635], [7.411, 8.26, 14.803], [6.492, 6.978, 9.98], [1.048, 9.253, 6.142], [4.401, 6.578, 8.267], [4.316, 3.72, 9.494], [0.268, 1.223, 5.338], [1.81, 0.596, 12.963], [9.171, 1.807, 7.324], [7.974, 6.078, 5.21], [7.542, 1.675, 13.443], [6.774, 4.021, 6.188], [9.333, 6.546, 7.951], [8.512, 8.636, 10.615], [2.059, 8.61, 8.456], [4.032, 5.016, 10.471], [5.366, 3.629, 8.27], [9.177, 6.381, 9.554], [2.837, 3.448, 8.829], [5.244, 7.607, 9.19], [8.251, 4.642, 5.988], [7.719, 3.323, 13.564], [1.089, 5.251, 15.16], [9.096, 5.524, 18.553], [6.03, 10.327, 8.393], [4.247, 4.987, 6.225], [6.272, 0.354, 9.924], [10.263, 1.562, 8.476], [2.515, 8.306, 9.982], [8.074, 7.434, 7.397], [4.642, 2.486, 5.97], [9.298, 1.867, 5.704], [9.106, 3.44, 5.266], [2.0, 6.83, 10.419], [2.879, 0.58, 5.878], [5.357, 1.196, 11.084], [7.828, 6.985, 15.737], [4.71, 0.629, 7.852], [7.489, 8.835, 5.283], [7.065, 0.991, 14.79], [4.408, 0.924, 6.262], [2.854, 5.871, 12.729], [2.432, 0.43, 11.534], [7.22, 0.104, 7.339], [7.72, 4.129, 15.032], [5.75, 8.758, 8.156], [9.016, 5.047, 7.377], [2.831, 7.26, 6.322], [4.078, 0.38, 11.56], [1.97, 9.517, 10.875], [1.318, 0.357, 6.258], [1.547, 7.996, 7.049], [1.656, 3.075, 9.875], [9.192, 3.815, 15.735], [1.514, 4.324, 10.946], [7.268, 7.373, 5.963], [4.265, 6.544, 6.645], [6.511, 1.385, 12.192], [5.257, 3.793, 6.657], [1.049, 0.831, 7.795], [8.059, 7.132, 10.536], [5.643, 7.14, 6.003], [7.098, 10.354, 5.727], [8.338, 3.015, 10.814], [4.151, 8.249, 10.203], [0.276, 7.023, 7.331], [0.263, 3.893, 15.052], [2.289, 5.814, 18.867], [0.256, 3.001, 9.102], [8.124, 0.929, 5.066], [2.634, 5.536, 11.191], [2.082, 3.733, 20.207], [0.367, 0.996, 23.424], [0.368, 6.251, 23.423], [5.62, 2.149, 23.846], [9.148, 9.022, 20.189], [2.262, 6.767, 14.51], [9.122, 7.4, 23.847], [9.119, 8.836, 22.319], [0.28, -0.1, 19.685], [9.02, 1.063, 19.867], [2.113, 7.398, 23.849], [7.367, 6.252, 23.428], [7.367, -0.253, 21.838], [3.867, -0.254, 21.836], [2.118, 3.585, 22.326], [5.618, 7.4, 23.855], [9.118, 4.958, 23.796], [5.646, 3.935, 20.271], [0.184, 1.11, 18.007], [2.107, 8.973, 20.167], [7.558, 10.061, 16.113], [9.082, 7.551, 18.645], [7.345, -0.049, 19.688], [7.519, 1.063, 17.494], [7.371, 2.473, 22.031], [3.868, 4.998, 21.841], [0.371, 4.989, 21.843], [6.407, 3.696, 15.766], [0.369, 2.464, 22.034], [3.867, 6.249, 23.427], [5.615, -0.291, 23.793], [2.117, 8.834, 22.318], [0.345, 8.961, 18.021], [0.368, 7.713, 22.024], [2.121, 4.956, 23.797], [5.619, 3.589, 22.322], [7.322, 6.988, 19.508], [3.886, -0.155, 19.641], [5.697, 9.34, 16.572], [5.617, 8.837, 22.323], [9.122, 3.587, 22.325], [7.367, 4.987, 19.717], [8.946, 1.028, 12.931], [9.109, 3.836, 20.237], [5.796, 7.857, 18.315], [5.669, 9.048, 20.099], [2.116, 2.146, 23.854], [4.913, 6.23, 18.933], [3.868, 2.472, 22.037], [1.01, 2.604, 15.669], [0.305, 7.005, 19.551], [3.878, 4.723, 19.658], [3.9, 3.507, 18.015], [9.117, -0.294, 23.791], [3.869, 7.72, 22.038], [0.367, -0.261, 21.839], [1.599, -0.145, 15.668], [4.086, 7.863, 14.322], [7.367, 4.999, 21.843], [2.083, 0.942, 19.775], [0.357, 8.795, 15.909], [9.118, 2.148, 23.851], [5.616, 4.958, 23.796], [0.455, 3.757, 18.086], [7.368, 1.003, 23.42], [2.02, 7.72, 18.546], [7.367, 7.72, 22.036], [2.116, -0.296, 23.79], [3.867, 0.999, 23.422], [0.42, 5.017, 19.678], [4.484, 1.283, 15.518], [3.817, 8.739, 18.256], [5.913, 7.599, 13.183], [0.843, 7.96, 14.121], [8.036, 6.226, 11.874], [1.999, 1.69, 10.595], [8.319, 0.118, 11.042], [6.404, 9.139, 12.303], [7.17, 3.578, 18.261], [5.632, 0.996, 19.459], [5.54, 2.249, 17.24], [3.67, 0.774, 17.795], [6.74, 6.728, 16.86], [2.024, 2.276, 17.942], [3.744, 9.92, 15.89], [7.701, 9.12, 18.071], [0.337, 1.087, 14.294], [7.821, 5.727, 14.67], [9.286, 4.275, 11.728], [-0.032, 3.462, 13.494], [2.1, 7.656, 16.426], [9.473, -0.322, 15.431], [4.872, 2.602, 10.516], [9.065, 2.634, 18.171], [9.253, 7.421, 16.43]]}, "run_times": ["melt and quench of 2 cells with the learned potential PET-MAD, 64 runs (167 atoms): 2,022 to 11,481 s each on 4 vCPUs (AMD EPYC, Intel Xeon).", "r²SCAN relaxation, 128 runs (167 atoms): 419 to 11,751 s each on 16 vCPUs (AMD EPYC, Intel Xeon).", "HSE06 single point, 4 runs (167 atoms): 603 to 1,278 s each on 16 vCPUs (AMD EPYC, Intel Xeon)."]}